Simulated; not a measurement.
{"formula": "C21H28Cl6O3", "space_group": "P1", "property": "effective masses", "method": {"name": "r²SCAN+rVV10 without spin–orbit coupling or phonons, as the bare bands' conductivity masses, averaged over each edge's carriers at 300 K", "program": "The DFT code and BoltzTraP2 26.3.1"}, "notes": ["A carrier's mass is the harmonic mean over directions.", "The distance to the next band is the least at one k-point, among the states within 0.1 eV of the edge.", "A density-of-states mass gives the effective density of states at 300 K, and can lie under the conductivity mass where a band isn't parabolic.", "Values are capped at 50 mₑ. A heavier mass is only rough, and the interpolation's noise can make it far too light.", "Coordinates of k are in the reciprocal axes of the conventional cell.", "The remaining notes are on the crystal's structure and ground state.", "In a crystal of molecules, the gap in r²SCAN+rVV10 was typically 35 to 45% narrower than by G₀W₀ in our tests."], "caution": "Some of these results are doubtful; see the notes after them.", "structure": {"cell": {"a": 6.197, "b": 9.194, "c": 11, "alpha": 104.93, "beta": 94.43, "gamma": 107.86}, "sites": [["C", "1a", 0, 0, 0], ["C", "1a", 0.0016, 0.9628, 0.2088], ["C", "1a", 0.0363, 0.1347, 0.6973], ["C", "1a", 0.0351, 0.5388, 0.8381], ["C", "1a", 0.0608, 0.6385, 0.3743], ["C", "1a", 0.1145, 0.0865, 0.8103], ["C", "1a", 0.1242, 0.2873, 0.5456], ["C", "1a", 0.171, 0.2873, 0.1477], ["C", "1a", 0.1942, 0.2416, 0.6482], ["C", "1a", 0.2145, 0.1313, 0.0875], ["C", "1a", 0.2477, 0.0526, 0.1919], ["C", "1a", 0.3383, 0.2079, 0.8943], ["C", "1a", 0.4081, 0.1593, 0.01], ["C", "1a", 0.4976, 0.4731, 0.558], ["C", "1a", 0.6232, 0.9568, 0.6846], ["C", "1a", 0.7151, 0.9078, 0.7948], ["C", "1a", 0.7352, 0.1222, 0.5371], ["C", "1a", 0.8046, 0.0738, 0.6398], ["C", "1a", 0.8379, 0.956, 0.0929], ["C", "1a", 0.8911, 0.2277, 0.4889], ["C", "1a", 0.916, 0.0441, 0.8856], ["H", "1a", 0.0237, 0.4151, 0.797], ["H", "1a", 0.0454, 0.2731, 0.2119], ["H", "1a", 0.0622, 0.5471, 0.4201], ["H", "1a", 0.0543, 0.896, 0.9615], ["H", "1a", 0.1086, 0.335, 0.0766], ["H", "1a", 0.1497, 0.9742, 0.773], ["H", "1a", 0.3311, 0.3788, 0.2031], ["H", "1a", 0.321, 0.3264, 0.9253], ["H", "1a", 0.3141, 0.2355, 0.3481], ["H", "1a", 0.3379, 0.9683, 0.1592], ["H", "1a", 0.3739, 0.2898, 0.6914], ["H", "1a", 0.4455, 0.0478, 0.9767], ["H", "1a", 0.4775, 0.2205, 0.8385], ["H", "1a", 0.4977, 0.5449, 0.6541], ["H", "1a", 0.4915, 0.0097, 0.7118], ["H", "1a", 0.5668, 0.2501, 0.0686], ["H", "1a", 0.5338, 0.8508, 0.6032], ["H", "1a", 0.5802, 0.5505, 0.5027], ["H", "1a", 0.5898, 0.3904, 0.5639], ["H", "1a", 0.5552, 0.0755, 0.4927], ["H", "1a", 0.5758, 0.8643, 0.8456], ["H", "1a", 0.6671, 0.2291, 0.3562], ["H", "1a", 0.7058, 0.8385, 0.0524], ["H", "1a", 0.7503, 0.0434, 0.1194], ["H", "1a", 0.7762, 0.8078, 0.7577], ["H", "1a", 0.8618, 0.149, 0.9188], ["H", "1a", 0.9642, 0.0245, 0.2992], ["H", "1a", 0.9878, 0.8432, 0.2127], ["O", "1a", 0.2672, 0.3895, 0.4913], ["O", "1a", 0.3886, 0.1605, 0.3094], ["O", "1a", 0.8345, 0.279, 0.3905], ["Cl", "1a", 0.0104, 0.7996, 0.4835], ["Cl", "1a", 0.0838, 0.6352, 0.7174], ["Cl", "1a", 0.2669, 0.6302, 0.9681], ["Cl", "1a", 0.3327, 0.7069, 0.3276], ["Cl", "1a", 0.774, 0.5416, 0.8913], ["Cl", "1a", 0.836, 0.5478, 0.2406]], "relaxed_in": "r²SCAN+rVV10", "starting_structure": "a measured one from the Crystallography Open Database"}, "values": {"electron_mass_mₑ": 7.3, "electron_masses_by_direction_mₑ": {"along a": 4.1, "at 5° from c": 6.2, "normal to the ac plane": "over 50"}, "electron_density_of_states_mass_mₑ": 7.1, "effective_density_of_conduction_states_at_300_K_per_cm3": 4.7e+20, "conduction_bottom_at": "zone-boundary point k = (0, 0.5, −0.5)", "distance_to_the_next_conduction_band_eV": 0.28, "hole_mass_mₑ": 27, "hole_masses_by_direction_mₑ": {"along a": 10, "at 8° from c": "over 50", "at 6° from the normal to the ac plane": "over 50"}, "hole_density_of_states_mass_mₑ": 12, "effective_density_of_valence_states_at_300_K_per_cm3": 1e+21, "valence_top_at": "Γ", "distance_to_the_next_valence_band_eV": 0.71}, "ground_state": {"method": "r²SCAN+rVV10", "program": "dft", "energy_above_hull_meV_per_atom": 166, "magnetic_order": "none"}, "notes_on_the_results": {"notes": ["Electrons, whose edge lies at the zone-boundary point k = (0, 0.5, −0.5): 4.12 mₑ along a, 6.16 at 5° from c and 140 normal to the ac plane, with a harmonic mean of 7.28. Their density-of-states mass, with all bands and valleys, is 7.08 mₑ. At the edge's own wavevector, the next band lies 0.47 eV higher. Among the states within 0.1 eV of the edge, that vertical distance falls to about 0.28 eV.", "Holes, whose edge lies at Γ: 10.4 mₑ along a, 84 at 8° from c and 300 at 6° from the normal to the ac plane, with a harmonic mean of 26.9. Their density-of-states mass, with all bands and valleys, is 11.8 mₑ. At the edge's own wavevector, the next band lies 0.97 eV lower. Among the states within 0.1 eV of the edge, that vertical distance falls to about 0.71 eV.", "HSE06 puts the conduction bottom at zone-boundary point k = (0, 0, 0.5), so the electrons' masses may differ from these."], "on_the_method": {"known_error": "We have no test on crystals of molecules or on bands as narrow as its electrons' and holes', whose masses depend strongly on the functional, and whose real carriers often hop as small polarons."}}, "run_times": {"this_property": ["r²SCAN+rVV10 single point with band energies, 5 runs (58 atoms, 24 k-points): from 11 s (bands at 1 k-point) to 2.3 min (bands at 320 k-points) on 16 vCPUs, summing to 5.0 min.", "BoltzTraP2, band interpolation and Boltzmann transport (58 atoms, 3 bands, 245 irreducible k-points): 3 s on 4 vCPUs (AMD EPYC).", "Together these used 80 vCPU-minutes."]}}